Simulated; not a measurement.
{"formula": "CuAlSeS", "space_group": "Cc", "property": "spontaneous polarisation and its reversal", "method": {"name": "r²SCAN, with a search for a non-polar structure from which the Berry phase could be followed, at 0 K", "program": "The DFT code, with our own scripts for that search", "known_error": "The error of these figures isn't known, since our tests against measurement counted no such run."}, "notes": ["Of five far references that were found, DFT was given only the two that a learned potential, PET-OMat, chose after relaxing each itself. No value here is the potential's.", "References were sought only in the crystal's primitive cell. An antipolar order that needs a larger cell wasn't tried, and could lie far lower, even below the crystal.", "The search can miss a real ferroelectric, as in our tests it did NaNO₂, which reverses by turning its groups.", "The remaining notes are on the crystal's structure and ground state.", "r²SCAN puts Cu's and Ag's filled d levels too high, so such a compound's gap is typically 0.6 to 1.1 eV too narrow, and can close."], "caution": "Some of these results are doubtful; see the notes after them.", "structure": {"cell": {"a": 7.699, "b": 7.698, "c": 6.584, "beta": 125.29}, "sites": [["Cu", "4a", 0, 0.1403, 0], ["Al", "4a", 0.0209, 0.3812, 0.5003], ["Se", "4a", 0.1401, 0.1245, 0.7501], ["S", "4a", 0.1361, 0.3801, 0.2506]], "relaxed_in": "r²SCAN", "starting_structure": "a calculated one from the Open Quantum Materials Database"}, "values": {"spontaneous_polarisation_μC_per_cm2": null, "switching_barrier_upper_bound_meV_per_atom": null, "polar_well_depth_upper_bound_meV_per_atom": null, "ideal_switching_field_upper_bound_MV_per_cm": null}, "ground_state": {"method": "r²SCAN", "program": "dft", "energy_above_hull_meV_per_atom": 5, "magnetic_order": "none"}, "notes_on_the_results": {"notes": ["This run failed a check, so its figures are only in these notes, as calculated, and aren't given as values. The non-polar structure that was found is so distant that, without a firm path to it, it says little of the polar well.", "No polarisation or barrier is given. The reference is a non-polar structure halfway to the reversed crystal, but it has no gap, or one under 0.15 eV, in r²SCAN (whose gaps are usually too narrow). Each atom is taken straight to a nearby place of its kind in the reversed copy, so routes on which a group turns far, and most on which layers slide, aren't tried.", "Relaxed with its symmetry held, the reference has space group C2/c, and came out 590 meV per atom above the crystal.", "With its own axes and origin, it has a = 8.105 Å, b = 6.759 Å, c = 6.823 Å and beta = 113.31°, with Cu at 4e (0, 0.2607, 0.25), Al at 4e (0, 0.7334, 0.25), Se at 4a (0, 0, 0) and S at 4b (0, 0.5, 0).", "Another reference, in space group C2/c, lies 590 meV per atom above the crystal. It gives no polarisation, since it has no gap, or one under 0.15 eV, in r²SCAN (whose gaps are usually too narrow).", "The reference lies so high that it says little of how firmly the crystal is polar, and no depth is given for the polar well.", "The search found only far references, which take a large shear, or a shift of over 1.2 Å for some atom or 0.56 Å as a root mean square. A real crystal may well not switch by so long a route."]}, "run_times": {"this_property": ["The learned potential PET-OMat, screening of polarisation-switching paths (8 atoms, 5 paths): 19 s on 4 vCPUs (Intel Xeon).", "r²SCAN relaxation, 2 runs (8 atoms, 60 k-points): 28 s (12 steps) and 30 s (14 steps) on 4 vCPUs (AMD EPYC).", "r²SCAN relaxation, 4 runs (8 atoms): from 14 s (245 k-points, 7 steps) to 33 s (576 k-points, 8 steps) on 16 vCPUs (AMD EPYC), summing to 89 s.", "Together these used 29 vCPU-minutes."]}}